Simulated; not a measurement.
{"film": "amorphous Y₂Si₂O₇", "guest": "Ru", "charge": "+2", "method": "Plane-wave PAW DFT in our DFT code, at Γ, in fixed periodic cells with one added atom of the guest. Many starts were proposed by a learned potential, and r²SCAN found every structure here, with a cutoff of 330 eV, coarse grids and a held total spin. Energies are single points at those structures, with a free spin and the program's search for lower electronic states, in r²SCAN, r²SCAN+rVV10 and PBEsol at 570 eV, and in HSE06 and DD-PBE0 at 510 eV. (The cutoffs are smooth, and the program's warnings quote their upper ends, 10% higher.) Another method may prefer another site, spin or path than r²SCAN's. DD-PBE0 is PBE0 with 1/ε∞ of exact exchange, here 0.32. A full shell with a wide gap was tested for a magnetic state only in r²SCAN. There is no spin–orbit coupling, and no thermal or zero-point term. A cell's highest filled and lowest empty Kohn–Sham levels are given where they lie at the guest, shifted for its images, which can put them outside the gap.", "cells": "The film is modelled by 5 periodic cells, with no surface, which were chosen from 8 for a low energy and a wide gap. They were quenched from the melt, with springs to keep hot anions from pairing: 5 by the learned potential NEP89, under 1 GPa, at a median of about 9 K/ps. The learned potential PET-MAD-S 1.6 then annealed each briefly and kept whichever of 210 or more local disturbances lowered it, and r²SCAN+rVV10 relaxed it to zero stress. This record uses 2 of them.", "check_against_measurements": "This film and charge haven't been checked. In the method's main check, which it missed, singly charged ions' barriers in SiO₂ and As₂Se₃ were about a quarter too low. Six looser comparisons were from 56% too low to 31% too high, and four disputed or doubtful measurements were missed by factors of 2 to 9.", "known_errors": "Cells' barriers scatter by a median 21% of their mean. A missed chain leaves a barrier too high, and a missed site too low. Searched twice as hard from another seed, 11 barriers under 2.8 eV moved by a mean of 7% (37% at worst). Higher ones are usually too high: 11 moved by a mean of 12% (39% at worst), mostly downwards. The RPA, at r²SCAN's structures, differed from 113 full shells' barriers by a mean of 4%, and VASP's r²SCAN from 14 barriers by 1%. In cells four times as large, 9 barriers at charge +1 moved by a mean of 1.4%, and 3 other saddles weren't found again. Real films have rarer and deeper traps, and other defects, than a few small cells do.", "film_alone": {"atoms_in_a_cell": {"O": 70, "Si": 20, "Y": 20}, "density_g_per_cm3": 4.04, "r²SCAN_permittivity_at_Γ_as_a_median_of_three_cells": {"static": 10.99, "optical": 3.09}, "gap_at_Γ_eV": {"r²SCAN": 4.9, "r²SCAN+rVV10": 4.79, "PBEsol": 4.26, "HSE06": 6.02, "DD-PBE0": 7.46}}, "definitions": "A cell's barrier is the highest top on the lowest chain of hops found that takes the guest from its lowest site to a site at least 10 Å away, and counts from the lowest site. The search, in r²SCAN, pulled the guest from the low sites in many directions, ran elastic bands between some of them, converged the saddles that mattered, and relaxed to both sides of each. The other methods were run only at the first site and r²SCAN's one or two highest tops, so they can miss their own highest. It's that atom's own barrier, with no field and no other defect. The charge is the whole cell's, and the barrier has no correction for its images. The film's strain energy is that of its atoms as they stand, with the guest taken away, over the untouched film. Its lasting change compares the last site with the first, each emptied and relaxed. Two of the film's atoms count as bonded up to 0.33 Å over their covalent radii's sum, unless both are Si, Ge, B or P and they share two or more N, O or C neighbours. A bond is listed as broken or made only if their distance also changes by over 0.5 Å, and a metal's contacts with metals, Si or Ge aren't listed.", "this_charge's_mean_energy_over_the_stablest_at_mid-gap_eV": {"r²SCAN": 0.0, "HSE06": 0.0}, "methods_spread_percent_of_r²SCAN's": 13, "methods_agree_on_the_cells'_order": true, "rates": {"about": "log₁₀ of the rate a second of such a move, from each method's mean barrier, with an assumed prefactor of 10¹³ a second, no field, and the film and the charge unchanged. An error of 0.2 eV is 1.5 powers of ten at 400 °C.", "100 °C": {"r²SCAN": -30.9, "r²SCAN+rVV10": -30.8, "PBEsol": -26.4, "HSE06": -31.4, "DD-PBE0": -32.1, "r²SCAN's_slowest_and_fastest_cells": [-35.1, -26.6]}, "400 °C": {"r²SCAN": -11.3, "r²SCAN+rVV10": -11.3, "PBEsol": -8.9, "HSE06": -11.6, "DD-PBE0": -12.0, "r²SCAN's_slowest_and_fastest_cells": [-13.7, -9.0]}}, "by_cell": {"cell 1": {"search": "10 paths that a learned potential proposed, 1874 pulls (25 of them drawing together atoms of the film that had lost a bond) and 38 bands met 537 sites and 123 converged saddles, in 61,300 force calls, of which the last 15,253 gained little or nothing.", "r²SCAN": {"lowest_site": {"film's_bonds_changed": {"broken": {"Y–O": 10, "Si–O": 1}, "made": {"Y–O": 6, "Si–O": 1}}, "neighbours_Å": "O 1.97, O 1.97, O 2.07, O 2.16", "guest's_Bader_charge_e": 1.07, "cell's_moment_μB": 2.0, "guest's_Hirshfeld_moment_μB": 1.62, "highest_filled_level": {"over_the_film's_valence_edge_eV": 1.72, "share_on_the_guest": 0.71}, "lowest_empty_level": {"over_the_film's_valence_edge_eV": 2.99, "share_on_the_guest": 0.71}, "film's_strain_energy_eV": 3.36, "atoms_within_3.6_Å_of_the_guest_xyz": "O 1.70 0.52 -0.84; O -1.00 -0.83 1.49; O 0.68 -1.87 -0.56; O -0.33 2.13 -0.10; O -0.41 0.65 -2.64; Y 2.77 -1.20 0.30; Y 0.62 -0.04 3.07; O 2.50 0.40 1.89; Si -1.82 2.70 -0.40; Y -1.74 -2.84 0.58; Si 0.30 -2.85 -1.83; Y 1.83 2.68 -1.05; O -0.97 1.45 2.96; O -2.99 1.71 0.10; Y -2.81 0.53 1.97; Y 1.99 -0.33 -2.86"}, "highest_top": {"distance_from_the_lowest_site_Å": 4.0, "film's_bonds_changed_since_then": {"broken": {"Y–O": 8, "Si–O": 1}, "made": {"Y–O": 12, "Si–O": 1}}, "neighbours_Å": "O 1.78, O 2.00, O 2.01, Y 2.77", "guest's_Bader_charge_e": 0.95, "cell's_moment_μB": 2.0, "guest's_Hirshfeld_moment_μB": 1.51, "highest_filled_level": {"over_the_film's_valence_edge_eV": 0.57, "share_on_the_guest": 0.81}, "lowest_empty_level": {"over_the_film's_valence_edge_eV": 2.17, "share_on_the_guest": 0.68}, "film's_strain_energy_eV": 4.37, "atoms_within_3.6_Å_of_the_guest_xyz": "O 1.78 0.10 -0.02; O -1.66 -1.12 -0.09; O -1.56 1.27 -0.03; Si -2.66 0.13 0.45; Y -0.45 1.53 -2.27; O 0.27 -2.80 0.02; Si -1.27 -2.67 0.40; O 1.05 -0.12 -2.84; Y 2.54 -1.61 1.15; O 1.01 3.01 0.60; Y 3.06 1.76 0.49; O -2.97 -0.04 2.00"}, "hops": [{"top_eV": 2.11, "neighbours_at_the_top_Å": "O 2.02, O 2.07, O 2.09, O 2.43, O 2.48", "next_site_eV": 0.64, "neighbours_there_Å": "O 1.98, O 2.05, O 2.05, O 2.17", "guest_moves_Å": 0.7, "film's_largest_move_Å": 1.4, "lesser_sites_passed": 1}, {"top_eV": 3.04, "top_is": "the highest point of a pull or a band, as no saddle converged", "neighbours_at_the_top_Å": "O 1.92, O 2.01, O 2.13", "next_site_eV": 0.35, "neighbours_there_Å": "O 1.96, O 2.01, O 2.09, O 2.17", "guest_moves_Å": 0.1, "film's_largest_move_Å": 1.4, "lesser_sites_passed": 1}, {"top_eV": 3.25, "top_is": "the highest point of a pull or a band, as no saddle converged", "neighbours_at_the_top_Å": "O 2.09, O 2.10, O 2.17, O 2.28, O 2.36, Si 2.38, O 2.45, Y 2.83, Y 2.88", "next_site_eV": 2.24, "neighbours_there_Å": "O 1.87, O 2.03, O 2.05, O 2.13, O 2.67", "guest_moves_Å": 3.7, "film's_largest_move_Å": 3.1, "lesser_sites_passed": 6}, {"top_eV": 3.56, "neighbours_at_the_top_Å": "O 1.78, O 2.00, O 2.01, Y 2.77", "next_site_eV": 1.4, "neighbours_there_Å": "O 2.07, O 2.12, O 2.13, O 2.31, O 2.33", "guest_moves_Å": 5.0, "film's_largest_move_Å": 1.6, "lesser_sites_passed": 6}, {"top_eV": 2.55, "top_is": "the highest point of a pull or a band, as no saddle converged", "neighbours_at_the_top_Å": "O 2.11, O 2.19, O 2.26, O 2.57, O 2.59", "next_site_eV": 1.68, "neighbours_there_Å": "O 2.00, O 2.01, O 2.06, O 2.07", "guest_moves_Å": 2.6, "film's_largest_move_Å": 1.5, "lesser_sites_passed": 6}, {"top_eV": 3.07, "neighbours_at_the_top_Å": "O 1.94, O 2.05, O 2.20, O 2.50, O 2.53, Y 2.92", "next_site_eV": 2.39, "neighbours_there_Å": "O 2.01, O 2.04, O 2.07, O 2.27, O 2.58, O 2.60, Y 2.67", "guest_moves_Å": 4.3, "film's_largest_move_Å": 1.6, "lesser_sites_passed": 4}], "film's_bonds_changed_at_the_end": {"broken": {"Y–O": 19, "Si–O": 1}, "made": {"Y–O": 19, "Si–O": 1}}, "lasting_change_in_the_film_eV": 0.01}}, "cell 2": {"search": "9 paths that a learned potential proposed, 742 pulls (10 of them drawing together atoms of the film that had lost a bond) and 28 bands met 354 sites and 99 converged saddles, in 32,335 force calls, of which the last 7,367 gained little or nothing. It had gone on from a lower site that was found after it first ended.", "r²SCAN": {"lowest_site": {"film's_bonds_changed": {"broken": {"Y–O": 20, "Si–O": 1}, "made": {"Y–O": 18, "Si–O": 2}}, "neighbours_Å": "O 2.02, O 2.03, O 2.07, O 2.08, O 2.61", "guest's_Bader_charge_e": 1.18, "cell's_moment_μB": 2.0, "guest's_Hirshfeld_moment_μB": 1.67, "highest_filled_level": {"over_the_film's_valence_edge_eV": 1.17, "share_on_the_guest": 0.78}, "lowest_empty_level": {"over_the_film's_valence_edge_eV": 2.58, "share_on_the_guest": 0.74}, "film's_strain_energy_eV": 2.16, "atoms_within_3.6_Å_of_the_guest_xyz": "O -1.72 -0.93 0.51; O 1.93 0.40 -0.47; O 0.36 0.24 2.03; O -0.76 -0.04 -1.93; O 1.46 -1.87 1.10; Y -0.36 -2.81 0.09; Si 1.17 -1.09 2.51; O 1.13 2.78 -0.80; Si 2.26 1.75 -1.29; Si -0.34 -1.35 -2.82; O -1.33 2.87 -0.98; Si -3.27 -0.60 0.32; O 1.28 -1.43 -2.91; Y 3.42 -1.01 0.27; O -0.94 -2.70 -2.15"}, "highest_top": {"distance_from_the_lowest_site_Å": 10.0, "film's_bonds_changed_since_then": {"broken": {"Y–O": 9}, "made": {"Y–O": 10}}, "neighbours_Å": "O 2.05, O 2.06, O 2.07, O 2.40, O 2.58, Y 3.25", "guest's_Bader_charge_e": 1.04, "cell's_moment_μB": 2.0, "guest's_Hirshfeld_moment_μB": 1.58, "highest_filled_level": {"over_the_film's_valence_edge_eV": 0.34, "share_on_the_guest": 0.75}, "lowest_empty_level": {"over_the_film's_valence_edge_eV": 1.62, "share_on_the_guest": 0.63}, "film's_strain_energy_eV": 2.29, "atoms_within_3.6_Å_of_the_guest_xyz": "O -1.23 -1.33 0.96; O 0.07 -1.53 -1.38; O 0.56 2.00 0.03; O -1.02 0.50 -2.11; Si 0.32 -0.36 -2.52; O 1.67 0.35 -1.93; Y -2.59 -0.95 -0.85; O 2.45 0.78 1.32; Si 1.81 2.25 1.05; Y 1.80 -0.89 2.55; O -2.05 2.51 0.55; Si -0.84 -2.90 1.35; O 2.88 -1.81 0.24; O 0.66 -2.76 2.01"}, "hops": [{"top_eV": 2.83, "neighbours_at_the_top_Å": "O 1.94, O 2.01, O 2.14, O 2.26, Y 3.33", "next_site_eV": 1.14, "neighbours_there_Å": "O 2.05, O 2.08, O 2.16, O 2.17", "guest_moves_Å": 5.1, "film's_largest_move_Å": 1.9, "lesser_sites_passed": 6}, {"top_eV": 2.62, "neighbours_at_the_top_Å": "O 1.98, O 2.04, O 2.19, O 2.20, O 2.41, Y 2.77", "next_site_eV": 0.74, "neighbours_there_Å": "O 1.99, O 2.00, O 2.00, O 2.12", "guest_moves_Å": 4.4, "film's_largest_move_Å": 1.2, "lesser_sites_passed": 3}, {"top_eV": 1.37, "neighbours_at_the_top_Å": "O 1.98, O 2.04, O 2.08, O 2.24, O 2.62", "next_site_eV": 0.41, "neighbours_there_Å": "O 1.99, O 2.06, O 2.07, O 2.13, O 2.59", "guest_moves_Å": 1.2, "film's_largest_move_Å": 2.6, "lesser_sites_passed": 2}, {"top_eV": 1.57, "neighbours_at_the_top_Å": "O 2.01, O 2.18, O 2.22, O 2.34, O 2.48, O 2.56", "next_site_eV": 0.87, "neighbours_there_Å": "O 1.98, O 1.99, O 2.04, O 2.08", "guest_moves_Å": 1.6, "film's_largest_move_Å": 1.1}, {"neighbours_at_the_top_Å": "O 2.05, O 2.06, O 2.07, O 2.40, O 2.58, Y 3.25", "next_site_eV": 1.95, "neighbours_there_Å": "O 1.99, O 2.03, O 2.17, O 2.22, O 2.66", "guest_moves_Å": 1.9, "film's_largest_move_Å": 2.7, "lesser_sites_passed": 2}, {"top_eV": 2.87, "neighbours_at_the_top_Å": "O 2.07, O 2.08, O 2.10, O 2.32, O 2.55, O 2.65", "next_site_eV": 2.36, "neighbours_there_Å": "O 2.01, O 2.01, O 2.02, O 2.25, O 2.48, Y 3.16", "guest_moves_Å": 1.2, "film's_largest_move_Å": 1.0}], "film's_bonds_changed_at_the_end": {"broken": {"Y–O": 10}, "made": {"Y–O": 9}}, "lasting_change_in_the_film_eV": -1.09}}}, "run_times": ["further relaxations at one charge, in r²SCAN at the searches' cutoff, in our DFT code, 2 runs (111 atoms): 1,656 to 2,634 s each on 16 vCPUs (AMD EPYC, Intel Xeon 6975P-C).", "a stretch of the search for hops, in r²SCAN at the searches' cutoff, in our DFT code, 4 runs (111 atoms): 7,899 to 11,519 s each on 16 vCPUs (AMD EPYC, Intel Xeon).", "a stretch of the search for hops, in r²SCAN at the searches' cutoff, in our DFT code, 12 runs (111 atoms): 5 to 4,271 s each on one H100.", "searches for saddles and their ends with a learned potential, and not DFT, 4 runs (111 atoms): 369 to 717 s each on one shared H100.", "saddles from proposed paths, in r²SCAN at the searches' cutoff, in our DFT code, 2 runs (111 atoms): 406 to 566 s each on one H100.", "bands that could complete a lower chain, in r²SCAN at the searches' cutoff, in our DFT code, 4 runs (111 atoms): 83 to 130 s each on one H100.", "single points in r²SCAN, with the search for lower states, in our DFT code, 9 runs (110 to 111 atoms): 94 to 1,068 s each on 8 vCPUs (AMD EPYC 9755, Intel Xeon 6975P-C).", "single points in r²SCAN, then r²SCAN+rVV10, then PBEsol, with the search for lower states, in our DFT code, 5 runs (111 atoms): 235 to 515 s each on 8 vCPUs (AMD EPYC 9755).", "single points in HSE06, then DD-PBE0, with the search for lower states, in our DFT code, 5 runs (111 atoms): 42 to 83 s each on one H100.", "relaxations of the film with the guest taken out, in r²SCAN at the searches' cutoff, in our DFT code, 3 runs (110 atoms): 217 to 240 s each on 4 vCPUs (AMD EPYC, AMD EPYC 9755)."]}